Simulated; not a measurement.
{"formula": "Tl2BiPuSe4", "space_group": "P2/m", "property": "altermagnetism and spin splitting", "method": {"name": "r²SCAN+rVV10", "program": "dft", "known_error": "Its classing of a given order agreed with a second analysis for all 137 antiferromagnets in our tests, so it is as sure as the calculated order and structure."}, "notes": ["The values leave out spin–orbit coupling.", "The remaining notes are on the crystal's structure and ground state.", "A partly filled 5f shell has several states in r²SCAN, and a calculation can end in one that is up to 0.1 eV per atom above the lowest, with another gap and another ranking of the magnetic orders.", "The moments on plutonium are the spins alone, without the orbital moment, which opposes the spin and is usually as large or larger. The real moments on plutonium, and their order, may be quite different, or they may vanish. With five 5f electrons plutonium's real moment is about 1 μB at most, and with six it is zero, so a larger spin here doesn't mean a larger real moment.", "r²SCAN puts the filled 5f levels of plutonium too high and the empty ones too low, so the real gap may be much wider than r²SCAN's.", "With spin–orbit coupling a gap in r²SCAN+rVV10 is usually too narrow, so it needn't be nearer the real one than the gap without.", "r²SCAN+rVV10 can choose the wrong magnetic order, or give one to a crystal that really has none."], "structure": {"cell": {"a": 7.355, "b": 4.272, "c": 7.963, "beta": 108.11}, "sites": [["Tl", "1a", 0, 0, 0], ["Tl", "1e", 0.5, 0.5, 0], ["Bi", "1f", 0, 0.5, 0.5], ["Pu", "1g", 0.5, 0, 0.5], ["Se", "2m", 0.2412, 0, 0.7148], ["Se", "2n", 0.2664, 0.5, 0.2881]], "relaxed_in": "r²SCAN+rVV10", "starting_structure": "a calculated one from the Alexandria database"}, "values": {"is_altermagnet": false, "largest_spin_moment_within_a_sphere_μB": 4.83}, "ground_state": {"method": "r²SCAN+rVV10", "program": "dft", "energy_above_hull_meV_per_atom": 0, "magnetic_order": "antiferromagnetic"}, "notes_on_the_results": {"notes": ["In the calculated order, spins are opposed in all of the Pu–Pu pairs at 4.27 Å. The real crystal's pattern can be another.", "It isn't an altermagnet, since a translation takes one spin's atoms to the other's, which makes the two spins' bands the same at every k-point. None of the orders that were searched is one."]}}